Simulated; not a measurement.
{"formula": "Ba6BiAs2P", "space_group": "P2_1/c", "property": "relaxed structure and formation energy", "method": {"name": "r²SCAN+rVV10", "program": "dft"}, "notes": ["A learned potential took the relaxation's first steps, and DFT finished it. No distortion of lower symmetry was looked for, except any that an order of spins or orbitals brings, so the crystal may be unstable against one.", "The values with spin–orbit coupling rest on a further run, with no atom moved. All the others leave it out.", "The hull is built from a list of measured and predicted phases of these elements, in the same method. Most of those were relaxed by a learned potential and then loosely by DFT, which in a few left the potential's cell as it was.", "Without spin–orbit coupling, which lowers free atoms of Tl, Pb, Bi and Po, the cohesive energy is too high.", "A label such as Ba1 counts that element's sites, in the structure's order.", "Our list of phases has no other structure of this formula, so none was compared.", "Without spin–orbit coupling, the gap in r²SCAN+rVV10 of a compound of Pb, Bi or Po can be far wider than the real one, as it is in PbTe and Bi₂Te₃.", "With spin–orbit coupling a gap in r²SCAN+rVV10 is usually too narrow, so it needn't be nearer the real one than the gap without."], "values": {"formation_energy_eV_per_atom": -1.184, "energy_above_hull_meV_per_atom": 106, "cohesive_energy_eV_per_atom": 3.74, "band_gap_eV": 0.94, "gap_is_direct": true, "least_direct_gap_eV": 0.94, "density_g_per_cm3": 4.7, "volume_Å3_per_atom": 42.89, "magnetic_order": "none", "formation_energy_with_spin_orbit_eV_per_atom": -1.184, "band_gap_with_spin_orbit_eV": 0.78, "least_direct_gap_with_spin_orbit_eV": 0.78, "dimensions_of_bonding": 3, "is_polar": false, "nearest_neighbours_Å": {"Ba–P": 3.1, "Ba–As": 3.22, "Ba–Bi": 3.37}, "neighbours": {"Ba1": "1 P at 3.10 Å, 2 As at 3.22 and 3.55 Å and 1 Bi at 3.37 Å [BaPAs₂Bi, with angles of 84 to 139°]", "Ba2": "1 P at 3.29 Å, 2 As at 3.32 and 3.55 Å and 1 Bi at 3.43 Å [BaPAs₂Bi, with angles of 84 to 129°]", "Ba3": "1 P at 3.16 Å, 2 As at 3.28 and 3.34 Å and 1 Bi at 3.54 Å [BaPAs₂Bi, with angles of 86 to 144°]", "Bi": "6 Ba (2 at 3.37, 2 at 3.43 and 2 at 3.54 Å) [octahedron, angles 73 to 107°]", "As": "6 Ba at 3.22 to 3.55 Å", "P": "6 Ba (2 at 3.10, 2 at 3.16 and 2 at 3.29 Å) [PBa₆ octahedron, angles 83 to 97°]"}, "lowest_mixture_of_other_formulas": [{"formula": "Ba3BiAs", "space_group": "Pnma", "share_of_atoms": 0.5, "formation_energy_eV_per_atom": -1.274, "structure_is_from": "our own calculations"}, {"formula": "Ba3As2", "space_group": "I-42d", "share_of_atoms": 0.25, "formation_energy_eV_per_atom": -1.353, "structure_is_by_analogy": true}, {"formula": "Ba3P2", "space_group": "I-42d", "share_of_atoms": 0.25, "formation_energy_eV_per_atom": -1.259, "structure_is_from": "the Materials Project"}], "energy_above_that_mixture_meV_per_atom": 106}, "structure": {"cell": {"a": 8.336, "b": 8.819, "c": 14.02, "beta": 123.67}, "sites": [["Ba", "4e", 0.1339, 0.16, 0.4561], ["Ba", "4e", 0.2081, 0.7064, 0.3882], ["Ba", "4e", 0.4226, 0.109, 0.2631], ["Bi", "2a", 0, 0, 0], ["As", "4e", 0.2077, 0.0631, 0.7232], ["P", "2d", 0.5, 0, 0.5]], "relaxed_in": "r²SCAN+rVV10", "before_relaxation": {"source": "a calculated one from the Alexandria database", "space_group": "P2_1/c", "cell": {"a": 8.396, "b": 8.879, "c": 14.377, "beta": 123.4}, "sites": [["Ba", "4e", 0.1359, 0.1585, 0.4604], ["Ba", "4e", 0.2043, 0.7073, 0.3854], ["Ba", "4e", 0.4196, 0.1078, 0.2655], ["Bi", "2a", 0, 0, 0], ["As", "4e", 0.206, 0.0595, 0.7198], ["P", "2d", 0.5, 0, 0.5]]}}, "notes_on_the_results": {"notes": ["Through its 2 As and 1 P, Ba1 shares edges with 3 Ba, and corners with 9 Ba (Ba–As/P–Ba 74 to 180°). Through their 2 As and 1 P, Ba2 and Ba3 each share an edge with 1 Ba, and corners with 13 Ba (Ba–As/P–Ba 74 to 180°). That count leaves out Bi.", "The formation energy is relative to bcc Ba, rhombohedral Bi, grey As and black P (measured enthalpies usually start from red P or else from white P, which lies higher).", "No moments survive from a start with parallel spins.", "The band gap is direct, at Γ.", "Spin–orbit coupling changes the gap by at most a third, and on average narrows the direct gaps by under a third of the least one, so the bands are taken not to be inverted by it."], "on_the_method": {"known_error": "On compounds with a large volume per atom in our tests, it missed measured formation enthalpies by 0.06 eV per atom and volumes by 1.7% on average. Its competing phases and elements may have used any of our builds. Put on one zero, their energies agreed within 0.13 meV per atom in nine of ten, but about one magnetic run in fifty ended in another state."}}, "run_times": {"relaxation_and_ground_state": ["The learned potential PET-MAD, first guess at the structure, which DFT may not use (20 atoms): 19 s on 4 vCPUs (AMD EPYC).", "r²SCAN+rVV10 single point (20 atoms, 12 k-points, spin-polarised): 13 s on 16 vCPUs (AMD EPYC).", "r²SCAN+rVV10 single point (20 atoms, 18 k-points): 23 s on 4 vCPUs (AMD EPYC).", "r²SCAN+rVV10 relaxation, 2 runs (20 atoms): 17 s (54 k-points, 2 steps) and 28 s (24 k-points, 7 steps) on 16 vCPUs (AMD EPYC).", "r²SCAN+rVV10 single point with band energies, 2 runs (20 atoms, 36 k-points): 15 s (bands at 11 k-points) and 36 s (bands at 78 k-points) on 16 vCPUs (AMD EPYC).", "r²SCAN+rVV10+SOC single point with band energies, 2 runs (20 atoms, 18 k-points): 37 s (bands at 12 k-points) and 56 s (with a search for the band edges over many further k-points) on 16 vCPUs (AMD EPYC).", "Together these used 57 vCPU-minutes."]}}